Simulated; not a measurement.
{"formula": "C20H10CoN12", "space_group": "P-1", "property": "electronic permittivity and Born charges", "method": {"name": "HSE06 perturbation theory, with the ions held, on the structure from r²SCAN+rVV10, in its magnetic order", "program": "dft", "known_error": "In our tests of HSE06 on 15 magnetic insulators, beside four in which it gave no value or didn't finish, the electronic permittivity was typically 6% from the measured one, and no crystal's mean error was much over 10%, except in two compounds of Eu, whose values were 20 and 51% too high, but no tested crystal was molecular or hydrogen-bonded or was made of layers or chains."}, "notes": ["The indices and the reflectance, at normal incidence, hold well below the gap and above the vibrations, and the polarisability is by Clausius and Mossotti's relation. A single permittivity is a mean over directions, and the single index and the reflectance follow from the mean electronic permittivity. The principal indices are listed lowest first, and the birefringence is their spread.", "Tensors have x along a and y in the plane of a and b, and a Born tensor is that of the atom at its site's listed position, with a row for each direction of the field. An element's sites are numbered in the structure's order.", "The structure's stability wasn't tested in HSE06.", "The remaining notes are on the crystal's structure and ground state.", "Without a U, the gap in r²SCAN+rVV10 of a compound with moments on an open d shell can be several times too narrow.", "r²SCAN+rVV10 can choose the wrong magnetic order, or give one to a crystal that really has none."], "caution": "Some of these results are doubtful; see the notes after them.", "structure": {"cell": {"a": 7.148, "b": 7.852, "c": 9.207, "alpha": 75.11, "beta": 79.86, "gamma": 89.29}, "sites": [["Co", "1a", 0, 0, 0], ["C", "2i", 0.0591, 0.663, 0.7705], ["C", "2i", 0.1051, 0.5525, 0.6755], ["C", "2i", 0.1159, 0.8408, 0.7098], ["C", "2i", 0.2047, 0.6143, 0.5243], ["C", "2i", 0.2139, 0.9002, 0.5588], ["C", "2i", 0.261, 0.7892, 0.4623], ["C", "2i", 0.3136, 0.7219, 0.0957], ["C", "2i", 0.3507, 0.2741, 0.9229], ["C", "2i", 0.4601, 0.4523, 0.2061], ["C", "2i", 0.4762, 0.6312, 0.1289], ["N", "2i", 0.0987, 0.9841, 0.7705], ["N", "2i", 0.1784, 0.1227, 0.6673], ["N", "2i", 0.182, 0.8037, 0.0681], ["N", "2i", 0.2128, 0.1867, 0.9704], ["N", "2i", 0.2474, 0.0749, 0.5407], ["N", "2i", 0.4371, 0.3037, 0.2691], ["H", "2i", -0.0169, 0.6153, 0.8863], ["H", "2i", 0.0664, 0.4134, 0.717], ["H", "2i", 0.2372, 0.5204, 0.4561], ["H", "2i", 0.3185, 0.1657, 0.4453], ["H", "2i", 0.3375, 0.8383, 0.3467]], "relaxed_in": "r²SCAN+rVV10", "starting_structure": "a measured one from the Crystallography Open Database"}, "values": {"electronic_permittivity": 2.89, "refractive_index": 1.7, "principal_refractive_indices": [1.58, 1.68, 1.834], "birefringence": 0.254, "reflectance_below_the_gap": 0.067, "electronic_polarisability_Å3_per_formula_unit": 45.4, "electronic_permittivity_tensor": [[2.68, 0.07, -0.2], [0.07, 3.28, -0.19], [-0.2, -0.19, 2.73]], "born_charges_e": [{"site": "Co", "mean": 2.39, "tensor": [[2.39, -0.1, -0.18], [-0.1, 2.07, 0.55], [-0.22, 0.14, 2.7]]}, {"site": "C1", "mean": 0.04, "tensor": [[-0.13, 0.03, -0.11], [0.03, 0.18, 0.01], [-0.11, -0.02, 0.07]]}, {"site": "C2", "mean": -0.18, "tensor": [[-0.21, 0.07, -0.04], [0.1, -0.2, -0.29], [-0.05, -0.08, -0.12]]}, {"site": "C3", "mean": 0.01, "tensor": [[0.06, 0.02, 0.06], [0.03, 0.14, -0.05], [0.09, 0.06, -0.18]]}, {"site": "C4", "mean": -0.05, "tensor": [[-0.16, 0.01, -0.04], [-0.07, -0.09, 0.21], [-0.08, 0.05, 0.11]]}, {"site": "C5", "mean": 0.11, "tensor": [[0.1, 0.02, 0.09], [0.04, 0.39, -0.01], [0.08, -0.14, -0.17]]}, {"site": "C6", "mean": -0.02, "tensor": [[-0.12, -0.01, -0.07], [0.02, 0.01, 0], [-0.05, 0.08, 0.05]]}, {"site": "C7", "mean": 0.82, "tensor": [[1.71, -0.98, 0.41], [-0.88, 0.4, 0.05], [0.41, 0.03, 0.35]]}, {"site": "C8", "mean": 0.89, "tensor": [[1.69, 0.96, -0.71], [0.84, 0.43, -0.13], [-0.63, -0.19, 0.54]]}, {"site": "C9", "mean": 0.82, "tensor": [[-0.09, 0.05, 0.01], [-0.01, 1.76, -0.74], [0.03, -0.79, 0.78]]}, {"site": "C10", "mean": -0.92, "tensor": [[-1.25, -0.01, 0.11], [0.05, -0.98, 0.32], [0.04, 0.36, -0.53]]}, {"site": "N1", "mean": -0.48, "tensor": [[-0.45, -0.1, 0.12], [0.07, -0.04, -0.18], [0.21, 0.35, -0.94]]}, {"site": "N2", "mean": -0.07, "tensor": [[-0.11, -0.03, -0.36], [-0.08, -1.05, -0.05], [-0.42, -0.12, 0.94]]}, {"site": "N3", "mean": -0.9, "tensor": [[-1.36, 0.64, -0.24], [0.46, -0.75, 0.04], [-0.2, 0.1, -0.6]]}, {"site": "N4", "mean": -0.94, "tensor": [[-1.37, -0.6, 0.49], [-0.48, -0.76, 0.14], [0.37, 0.17, -0.69]]}, {"site": "N5", "mean": -0.58, "tensor": [[-0.25, 0, 0.36], [-0.19, -0.23, 0.51], [0.42, -0.01, -1.25]]}, {"site": "N6", "mean": -1.01, "tensor": [[-0.53, -0.09, 0.17], [-0.19, -1.36, 0.75], [0.24, 0.59, -1.14]]}, {"site": "H1", "mean": 0.12, "tensor": [[0.2, -0.05, 0.04], [-0.03, 0.11, 0.05], [0.05, 0.05, 0.04]]}, {"site": "H2", "mean": 0.17, "tensor": [[0.2, -0.03, 0.02], [-0.04, 0.18, 0.07], [0.03, 0.03, 0.13]]}, {"site": "H3", "mean": 0.09, "tensor": [[0.18, 0, 0.01], [0.04, 0.01, -0.09], [0.01, -0.07, 0.07]]}, {"site": "H4", "mean": 0.79, "tensor": [[0.54, 0.17, -0.31], [0.36, 0.67, -0.93], [-0.41, -0.57, 1.17]]}, {"site": "H5", "mean": 0.11, "tensor": [[0.16, -0.03, 0.06], [0, 0.13, 0.04], [0.07, 0.06, 0.03]]}]}, "ground_state": {"method": "r²SCAN+rVV10", "program": "dft", "energy_above_hull_meV_per_atom": 325, "magnetic_order": "antiferromagnetic", "kind_of_order_is_decided_in_this_method": false}, "notes_on_the_results": {"notes": ["Where the gap without exact exchange is narrow or closed, as it is here, HSE06's electronic permittivity can be far off.", "The remaining notes are on the crystal's structure and ground state.", "Its volume ends 6% smaller than in the measured structure from which it began. The calculation leaves out thermal and zero-point expansion.", "With one of its ions in another spin state, the crystal lies lower than in the state to which the values belong."]}, "run_times": {"this_property": ["HSE06 single point (86 atoms, 12 k-points, spin-polarised): 5.6 min on 16 vCPUs (Intel Xeon).", "HSE06 DFPT permittivity and Born charges with their ground state (86 atoms, 12 k-points, further k-points of its own for the field's response, spin-polarised): 52 min on 32 vCPUs (Intel Xeon).", "Together these used 29 vCPU-hours."]}}